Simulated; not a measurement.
{"property": "adsorption energy", "adsorbate": "aniline", "adsorbate_name": "aniline", "adsorbate_formula": "C6H7N", "surface": "bare tetragonal SrTiO₃(001), SrO-ended", "series": ["Adsorption of aniline on bare TiO₂ and SrTiO₃, changing the form and face"], "definition": "The energy of the slab with one adsorbate, less those of the relaxed clean slab and the free adsorbate, so that a negative one means binding. It has no zero-point, thermal or spin–orbit term.", "method": "Plane-wave PAW DFT, with a dipole correction and Gaussian smearing of 0.01 eV, extrapolated to none. r²SCAN+rVV10 relaxed the slabs at a cutoff of 570 eV with a shifted 2×2 mesh. rev-vdW-DF2, RPBE-D3, HSE06-D3 and ωB97M-V are self-consistent single points on those structures, at 510 eV (570 for ωB97M-V). D3 is the dftd3 library's, with zero damping for RPBE and Becke–Johnson damping for HSE06. The free adsorbate is in a box, at Γ, relaxed from a conformer that the learned potential OrbMol chose. The DFT code's cutoffs are the middle of a smooth edge, and its single points have its search for lower electronic states. The slab's runs have no spin, and that with the adsorbate was tested for a magnetic state.", "slab": "The slab was cut from the bulk crystal, with 5 planes, of which the lowest 2 are held. Its back is bare and relaxed. Its cell has 24 Sr, 56 O and 16 Ti, and one adsorbate on one side, which is 0.83 per nm².", "search": "The learned potential PET-MAD with D3 and another learned potential proposed poses from 240 starts and 64 further moves. DFT took a few steps in 10 trials, and went on to relax 4. The search was for the whole molecule, and didn't look for its reactions, whose products may lie much lower. Starts were put in contact, so a barrier may lie between the gas and a structure here.", "known_errors": "Against 25 measured energies of small molecules on bare MgO, TiO₂ and ZnO, r²SCAN+rVV10 passed our check. It missed them by 0.12 eV on average (20% of their mean), always binding too strongly, and changes between like cases by 0.08 eV (23%). The other methods' errors in the energies were 9% in rev-vdW-DF2, 17% in RPBE-D3, 24% in HSE06-D3 and 19% in ωB97M-V. In 76 adsorptions of molecules on silicon and, less often, its oxide and nitride, mostly weak ones, the mean differences from our values corrected to CCSD(T) were 8% (0.05 eV) for r²SCAN+rVV10, 10% for rev-vdW-DF2, 12% for ωB97M-V, 15% for RPBE-D3 and 17% for HSE06-D3. In 70 random cases, two searches that were at least as thorough as this one differed by over 0.05 eV in five (by up to 1.2 eV, or about 50%), and in a sixth only one of them found a minimum with the molecule whole. So a lower structure is missed in a few per cent or more. In 25 cases, 1.3 to 2 times the area moved the energy by 0.02 eV on average (1%), and 0.19 at most. In 27 cases on nine crystalline faces, a slab half as thick again moved it by 0.01 eV on average (1%) and 0.08 at most, but on rutile TiO₂(110) the thickness moved it by up to 0.3 eV (12%).", "notes": ["This slab is the plain cut of the crystal's low-temperature form, and leaves out any reconstruction of the real face."], "adsorption_energy_eV": {"r²SCAN+rVV10": -1.01, "rev-vdW-DF2": -0.85, "RPBE-D3": -0.89, "HSE06-D3": -1.18, "ωB97M-V": -0.94}, "agreement": "The 5 functionals agree on the sign. They span 0.33 eV, or 33% of r²SCAN+rVV10's value.", "log10_of_the_desorption_rate_per_s": {"about": "Only an estimate, which takes the binding energy for the barrier. Its prefactor of 1e16 per second is assumed, and could be off by two or three powers of ten. Each 0.1 eV of error in the energy is about another, and r²SCAN+rVV10 mostly binds too strongly, so the true rate is probably higher, and may lie outside the range. A reaction may come first.", "150 °C": {"r²SCAN+rVV10": 4, "range_over_the_functionals": [2, 6]}, "300 °C": {"r²SCAN+rVV10": 7, "range_over_the_functionals": [6, 9]}}, "in_r²SCAN+rVV10": {"geometry": {"about": "A bond here is a distance within 0.4 Å of the sum of two covalent radii, or 0.3 Å with H.", "binding": "Its N is bonded to 2 Sr of the surface; 1 of its C is bonded to 1 Sr of the surface. It donates 2 hydrogen bonds.", "bonds_to_the_surface": {"adsorbate N (which had bonds to 1 C and 2 H) to surface Sr (which had bonds to 8 O)": {"ang": [2.89, 2.91], "bond_index_ICOBI": [0.03, 0.04]}, "adsorbate C (which had bonds to 2 C and 1 N) to surface Sr (which had bonds to 8 O)": {"ang": [3.0], "bond_index_ICOBI": [0.02]}}, "hydrogen_bonds_ang": [{"adsorbate N–H···O": 1.62}, {"adsorbate N–H···O": 1.87}], "height_of_its_lowest_N_over_the_outermost_O_and_Sr_ang": 1.93, "its_most_changed_bonds_free_and_adsorbed_ang": {"N–H": [[1.007, 1.07], [1.007, 1.039]]}, "largest_move_in_the_slab_but_for_H_ang": {"O": 0.19}, "shortest_distance_to_its_periodic_images_ang": 6.44}, "parts_of_the_energy_eV": {"straining_the_slab": 0.12, "straining_the_adsorbate": 0.16, "between_its_periodic_images_without_the_slab": 0.0, "joining_the_two_in_those_shapes": -1.29}, "rVV10's_term_within_the_whole_eV": -0.35, "bader_charges_e": {"net_on_the_adsorbate's_atoms": -0.11, "at_its_closest_bonds_before_and_after": {"adsorbate N (which had bonds to 1 C and 2 H)": [-1.15, -1.32], "adsorbate C (which had bonds to 2 C and 1 N)": [0.42, 0.39], "surface Sr (which had bonds to 8 O)": [1.61, 1.6]}}, "dipole_of_the_free_adsorbate_debye": 1.7, "shift_of_the_vacuum_level_on_adsorption_eV": 0.5, "other_relaxed_structures": [{"binding": "Its N is bonded to 1 Sr of the surface; 1 of its C is bonded to 1 Sr of the surface. It donates 1 hydrogen bond.", "closest_bonds": ["adsorbate N (which had bonds to 1 C and 2 H) to surface Sr (which had bonds to 8 O), 2.79 Å", "adsorbate C (which had bonds to 2 C and 1 H) to surface Sr (which had bonds to 8 O), 2.99 Å"], "energy_from_the_same_zero_eV": -0.95}], "structure": {"about": "In Å, from the slab's nearest atom, with z along the outward normal.", "cell_ang": [[11.005, 0.0, 0.0], [0.0, 11.005, 0.0], [0.0, 0.0, 29.0]], "adsorbate": ["N 1.44 -1.35 1.81", "C 2.08 -0.43 2.62", "C 3.43 -0.60 3.00", "C 4.07 0.38 3.75", "C 3.41 1.54 4.14", "C 2.08 1.71 3.77", "C 1.42 0.74 3.02", "H 0.77 -0.84 1.15", "H 2.08 -2.02 1.35", "H 3.95 -1.50 2.71", "H 5.11 0.23 4.03", "H 3.92 2.29 4.72", "H 1.55 2.60 4.07", "H 0.38 0.87 2.74"], "nearest_atoms_of_the_slab": ["O 0.00 0.00 0.00", "O 3.01 -2.94 0.01", "Sr 0.07 -2.95 -0.20", "Sr 3.02 0.00 -0.19", "O 1.47 -1.53 -1.84", "Ti 0.16 -0.10 -1.94", "Sr 0.15 2.64 -0.20", "Ti 2.91 -2.85 -1.91", "O 5.67 -0.07 -0.04", "Sr 5.67 -2.87 -0.22", "Sr -2.60 -0.09 -0.21", "O -1.27 -1.42 -1.98", "O 1.60 1.21 -1.94"]}}, "orbital_levels_from_the_vacuum_eV": {"about": "A thin slab's edges differ from a thick crystal's, and may be those of either face. An empty level within 1.2 eV of the vacuum is left out.", "r²SCAN+rVV10": {"clean_slab_over_the_whole_zone": {"highest_filled": -4.12, "lowest_empty": -1.72}, "free_adsorbate": {"highest_filled": -5.13}, "clean_slab_on_the_mesh": {"highest_filled": -4.13, "lowest_empty": -1.39}, "with_the_adsorbate_on_the_mesh": {"highest_filled": -4.62, "lowest_empty": -1.89, "shares_of_those_on_the_adsorbate": [0.02, 0.0]}}, "HSE06": {"clean_slab_over_the_whole_zone": {"highest_filled": -4.76, "lowest_empty": -1.23}, "free_adsorbate": {"highest_filled": -5.62}, "with_the_adsorbate_on_the_mesh": {"highest_filled": -5.26, "lowest_empty": -1.39, "shares_of_those_on_the_adsorbate": [0.08, 0.0]}}}, "runs_below": "They are those on the slab with its adsorbate, and any that ran out of memory. The references' had like inputs, and are left out with their warnings. The first steps were stopped after six on purpose, which the DFT code can call a failure.", "run_times": ["relaxations with a learned potential, and not DFT (110 atoms): 44 s on one shared H100.", "search for poses with the learned potential PET-MAD-S 1.6.0 and D3 (110 atoms): 2,190 s on 16 vCPUs (AMD EPYC).", "r²SCAN+rVV10 first steps from several poses in the DFT code, 3 runs (110 atoms): 1,004 to 2,552 s each on 8 vCPUs (Intel Xeon).", "r²SCAN+rVV10 relaxation, 4 runs (110 atoms): 909 to 2,026 s each on 8 vCPUs (AMD EPYC, Intel Xeon).", "r²SCAN+rVV10 single point, 2 runs (110 atoms): 651 to 2,555 s each on 16 vCPUs (AMD EPYC, Intel Xeon).", "rev-vdW-DF2 and RPBE single points (110 atoms): 136 s on 8 vCPUs (Intel Xeon).", "run in the DFT code that needed more memory, 2 runs: 1,254 to 3,855 s each on 8 vCPUs (Intel Xeon).", "HSE06 single point (110 atoms): 889 s on 16 vCPUs (AMD EPYC).", "ωB97M-V single point (110 atoms): 5,105 s on 16 vCPUs (AMD EPYC)."]}